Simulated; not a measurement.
{"formula": "Ag2Ga2Te3S", "space_group": "C2", "property": "band gap", "method": {"name": "HSE06, without phonons or spin–orbit coupling, but for the values that name the coupling", "program": "dft", "known_error": "In our tests on 80 compounds of Cu or Ag, HSE06 missed the measured gap by 0.35 eV on average, and was usually too narrow."}, "notes": ["The change that spin–orbit coupling makes to the gap is from HSE06 made self-consistent with it."], "values": {"band_gap_eV": 1.44, "gap_type": "direct", "valence_top_at": "Γ", "conduction_bottom_at": "Γ", "least_direct_gap_eV": 1.44, "band_gap_with_spin_orbit_eV": 1.29, "least_direct_gap_with_spin_orbit_eV": 1.29}, "structure": {"cell": {"a": 12.958, "b": 6.262, "c": 6.096, "beta": 116.7}, "sites": [["Ag", "4c", 0.1103, 0, 0.8224], ["Ga", "4c", 0.1204, 0.469, 0.3841], ["Te", "2a", 0, 0.7094, 0], ["Te", "4c", 0.2462, 0.2209, 0.2574], ["S", "2b", 0, 0.276, 0.5]], "relaxed_in": "r²SCAN+rVV10", "starting_structure": "a calculated one, made by putting other elements into a structure from the Materials Project or the Crystallography Open Database and relaxing it with the learned potential PET-OMat"}, "ground_state": {"method": "r²SCAN+rVV10", "program": "dft", "energy_above_hull_meV_per_atom": 20, "band_gap_eV": 0.94, "band_gap_with_spin_orbit_eV": 0.83, "magnetic_order": "none"}, "run_times": {"this_property": ["HSE06 single point with band energies (8 atoms, 75 k-points, bands at 1 k-point): 36 s on 16 vCPUs (AMD EPYC).", "HSE06 single point (8 atoms, 75 k-points): 93 s on 16 vCPUs (AMD EPYC).", "HSE06 single point (8 atoms, 16 k-points): 8 s on 16 vCPUs (AMD EPYC).", "HSE06+SOC single point (8 atoms, 16 k-points): 43 s on 16 vCPUs (AMD EPYC).", "Together these used 48 vCPU-minutes."]}}